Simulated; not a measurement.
{"formula": "Cs2MgSn", "space_group": "Cmcm", "property": "band gap", "method": {"name": "HSE06, without phonons or spin–orbit coupling, but for the values that name the coupling", "program": "dft", "known_error": "In our tests on 27 semiconductors to which it gave under 1 eV, HSE06 missed the measured gap by 0.2 eV on average."}, "notes": ["The change that spin–orbit coupling makes to the gap is from HSE06 made self-consistent with it."], "values": {"band_gap_eV": 0.69, "gap_type": "direct", "valence_top_at": "Γ", "conduction_bottom_at": "Γ", "least_direct_gap_eV": 0.69, "band_gap_with_spin_orbit_eV": 0.7, "least_direct_gap_with_spin_orbit_eV": 0.7}, "structure": {"cell": {"a": 12.172, "b": 9.125, "c": 6.924}, "sites": [["Cs", "8g", 0.1675, 0.3635, 0.25], ["Mg", "4a", 0, 0, 0], ["Sn", "4c", 0, 0.761, 0.25]], "relaxed_in": "r²SCAN", "starting_structure": "a calculated one from the Alexandria database"}, "ground_state": {"method": "r²SCAN", "program": "dft", "energy_above_hull_meV_per_atom": 0, "band_gap_eV": 0.54, "band_gap_with_spin_orbit_eV": 0.55, "magnetic_order": "none"}, "run_times": {"this_property": ["HSE06 single point with band energies (8 atoms, 36 k-points, bands at 4 k-points): 20 s on 16 vCPUs (Intel Xeon).", "HSE06 single point (8 atoms, 3×3×3 k-mesh): 6 s on 16 vCPUs (AMD EPYC).", "HSE06+SOC single point (8 atoms, 3×3×3 k-mesh): 65 s on 16 vCPUs (Intel Xeon).", "Together these used 24 vCPU-minutes."]}}